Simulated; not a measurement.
{"formula": "Mg0.378Zn0.622Te", "space_group": "F-43m", "property": "random alloy", "of": {"alloy": "Mg1-xZnxTe", "x": 0.622}, "method": {"name": "r²SCAN+rVV10 on a special quasirandom cell of 90 atoms, at 0 K and without the entropy of mixing; the gap is HSE06's without spin–orbit coupling, self-consistent on one k-point, plus what a dense mesh adds in the end members, and with degenerate band edges averaged", "program": "The DFT code, and icet 4.0 for the arrangement", "known_error": "In our tests on 14 alloys of tetrahedral semiconductors, the gap (with spin–orbit coupling, where that was calculated) was on average 0.2 eV narrower than the measured one (mostly at low temperature); outside the nitrides the bowing was on average 0.1 eV off, and usually too small; and six alloys' interaction parameters lay on average 0.03 eV from those fitted to phase diagrams, usually above."}, "notes": ["The gap with spin–orbit coupling is HSE06's, less the 0.27 eV that the coupling takes from the end members' gaps in r²SCAN+rVV10, in proportion.", "The distances are means over each shared site's 4 nearest atoms.", "The formation energy is relative to hcp Mg, hcp Zn and trigonal Te."], "structure": {"cell": {"a": 6.217}, "sites": [[{"Mg": 0.378, "Zn": 0.622}, "4a", 0, 0, 0], ["Te", "4c", 0.25, 0.25, 0.25]], "relaxed_in": "r²SCAN+rVV10", "starting_structure": "one between the relaxed MgTe and ZnTe, both begun in the structure of MgTe, which is a calculated one from the Open Quantum Materials Database"}, "values": {"band_gap_eV": 2.58, "band_gap_with_spin_orbit_eV": 2.31, "gap_type": "direct", "valence_top_at": "Γ", "conduction_bottom_at": "Γ", "bowing_at_this_x_eV": 0.52, "end_members_gaps_in_this_structure_eV": {"MgTe": 3.33, "ZnTe": 2.32}, "mixing_energy_meV_per_atom": 15.8, "interaction_parameter_eV_per_shared_site": 0.134, "formation_energy_eV_per_atom": -0.705, "density_g_per_cm3": 4.91, "volume_Å3_per_atom": 30.03, "volume_above_vegards_law_percent": 0.0, "mean_nearest_neighbour_distances_Å": {"Mg–Te": 2.77, "Zn–Te": 2.65}}, "ground_state": {"method": "r²SCAN+rVV10", "program": "dft", "energy_above_hull_meV_per_atom": 16}, "notes_on_the_results": {"notes": ["The structure is the supercell's average, in MgTe's symmetry, and the atoms lie up to 0.19 Å from its sites. A learned potential took the relaxation's first steps, and DFT finished it."]}, "run_times": {"this_property": ["r²SCAN+rVV10 single point, 3 runs (2 atoms): from 2 s (5×5×5 k-mesh) to 6 s (8×8×8 k-mesh) on 4 vCPUs, summing to 12 s.", "r²SCAN+rVV10 relaxation (2 atoms, 5×5×5 k-mesh, 4 steps): 3 s on 4 vCPUs (Intel Xeon 6975P-C).", "r²SCAN+rVV10 single point with band energies, 2 runs (2 atoms, 5×5×5 k-mesh): 2 s (bands at 47 k-points) and 2 s (bands at 11 k-points) on 4 vCPUs (AMD EPYC).", "r²SCAN+rVV10+SOC single point with band energies, 2 runs (2 atoms, 5×5×5 k-mesh): 3 s (bands at 8 k-points) and 3 s (with a search for the band edges over many further k-points) on 4 vCPUs (AMD EPYC).", "The learned potential PET-MAD, first guess at the structure, which DFT may not use (2 atoms): 7 s on 4 vCPUs (AMD EPYC).", "r²SCAN+rVV10 single point, 4 runs (2 atoms): from 4 s to 10 s (both of those: 360 k-points) on 4 vCPUs (AMD EPYC), summing to 24 s.", "r²SCAN+rVV10 relaxation (2 atoms, 6×6×6 k-mesh, 4 steps): 7 s on 4 vCPUs (AMD EPYC).", "r²SCAN+rVV10 relaxation (90 atoms, 2×2×2 k-mesh, 4 steps): 2.1 min on 16 vCPUs (AMD EPYC).", "r²SCAN+rVV10 single point with band energies, 4 runs (2 atoms): from 3 s to 6 s (both of those: 45 k-points, bands at 5 k-points) on 4 vCPUs (AMD EPYC), summing to 19 s.", "r²SCAN+rVV10 single point with band energies (90 atoms, 1 k-point, bands at 5 k-points): 66 s on 16 vCPUs (AMD EPYC).", "The learned potential PET-MAD, relaxations of the shaken end members, with the choice of their supercell (90 atoms): 50 s on 4 vCPUs (AMD EPYC).", "HSE06 single point with band energies, 4 runs (2 atoms, bands at 5 k-points): from 4 s (4×4×4 k-mesh) to 9 s (6×6×6 k-mesh) on 16 vCPUs, summing to 29 s.", "icet and the learned potential PET-MAD, search for a special quasirandom structure, and its relaxation to start DFT from (90 atoms): 50 s on 4 vCPUs (AMD EPYC).", "r²SCAN+rVV10+SOC single point with band energies, 2 runs (2 atoms, 45 k-points, bands at 5 k-points): 7 to 8 s each on 4 vCPUs (AMD EPYC).", "HSE06 single point with unfolded bands (90 atoms, 1 k-point, bands at 2 k-points): 39 min on 32 vCPUs (AMD EPYC).", "Together these used 22 vCPU-hours.", "Of these, the runs added for a random alloy's supercell (methods run: r²SCAN+rVV10, a learned potential, HSE06, r²SCAN+rVV10+SOC) used 22 vCPU-hours.", "A calculation may also rest on runs that weren't added for it.", "Its runs, timed or not, include those on its pure end members."]}}